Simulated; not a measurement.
{"formula": "Ta2N3", "space_group": "Pnma", "property": "band gap", "method": {"name": "HSE06, without phonons or spin–orbit coupling, but for the values that name the coupling", "program": "dft", "known_error": "In our tests HSE06 closed several narrow gaps, of up to 0.3 eV, and an optical one of 0.75 eV. A zero can also be false where the real crystal has a lower symmetry."}, "notes": ["The calculation keeps the crystal's symmetry, so it could miss a gap that needs orbitals or charges to order, or atoms to pair."], "values": {"band_gap_eV": 0.0, "band_gap_with_spin_orbit_eV": 0.0}, "structure": {"cell": {"a": 8.19, "b": 2.981, "c": 8.148}, "sites": [["Ta", "4c", 0.021, 0.25, 0.1869], ["Ta", "4c", 0.1939, 0.25, 0.5051], ["N", "4c", 0.121, 0.25, 0.9515], ["N", "4c", 0.2803, 0.25, 0.1998], ["N", "4c", 0.4535, 0.25, 0.8747]], "relaxed_in": "r²SCAN", "starting_structure": "a calculated one from the Materials Cloud three-dimensional crystals database, as copied in the data set Massive Atomic Diversity"}, "ground_state": {"method": "r²SCAN", "program": "dft", "energy_above_hull_meV_per_atom": 55, "band_gap_eV": 0.0, "band_gap_with_spin_orbit_eV": 0.0, "magnetic_order": "none"}, "notes_on_the_results": {"notes": ["When HSE06 is made self-consistent with spin–orbit coupling, there is still no gap."]}, "run_times": {"this_property": ["HSE06 single point with band energies (20 atoms, 108 k-points, bands at 6 k-points): 4.5 min on 16 vCPUs (Intel Xeon).", "HSE06 single point (20 atoms, 108 k-points): 2.7 min on 16 vCPUs (AMD EPYC).", "r²SCAN+SOC single point with band energies (20 atoms, 126 k-points, with a search for the band edges): 4.4 min on 16 vCPUs (AMD EPYC).", "HSE06+SOC single point with band energies (20 atoms, 108 k-points, bands at 4 k-points): 7.5 min on 32 vCPUs (AMD EPYC).", "Together these used 7.1 vCPU-hours."]}}